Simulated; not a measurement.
{"formula": "Fe2Ru2Ir5", "space_group": "C2/m", "property": "electric field gradients and quadrupole couplings", "method": {"name": "r²SCAN", "program": "dft", "known_error": "These runs use the DFT code's usual PAW data, as the ground state did."}, "notes": ["The gradients are for atoms at rest. Vzz is the tensor's principal value of largest size. A coupling is the size of eQVzz/h, for the isotope's tabulated quadrupole moment Q (Stone, IAEA, INDC(NDS)-0833, 2021). A site's number counts its element's sites in the structure's order.", "Spin–orbit coupling is left out, which can move the gradients at and beside Ir. In our tests it moved some heavy elements' by next to nothing, and Bi's in Bi₂Se₃ by over half.", "The gradients are those of the magnetic state, whose order, uneven filling of the orbitals or slight distortion can give a site a gradient or an asymmetry that the structure's symmetry forbids. Where it makes a site's atoms differ, the largest is given. An NQR line leaves out the hyperfine field of that order, which would split it.", "The remaining notes are on the crystal's structure and ground state.", "r²SCAN puts the magnetic metals Cr, Fe and Co too low in energy beside many of their compounds, so one that has been made can seem unstable, most of all where that element is among its competing phases.", "r²SCAN can give a metal moments that are too large, or that the real one lacks, and can choose the wrong order."], "caution": "Some of these results are doubtful; see the notes after them.", "values": {"sites": {"Fe": {"Vzz_1e21_V_per_m2": -0.95, "asymmetry": 0.18}, "Ru": {"Vzz_1e21_V_per_m2": 0.67, "asymmetry": 0.47, "isotope": "101Ru", "quadrupole_coupling_size_MHz": 7.43, "highest_NQR_line_MHz": 2.14}, "Ir1": {"Vzz_1e21_V_per_m2": 5.06, "asymmetry": 0.66, "Vzz_axis": "at 76° to its shortest bond (to Fe)", "isotope": "191Ir", "quadrupole_coupling_size_MHz": 99.8, "highest_NQR_line_MHz": 53.4}, "Ir2": {"Vzz_1e21_V_per_m2": -5.73, "asymmetry": 0.43, "Vzz_axis": "at 44° to its shortest bond (to Ru)", "isotope": "191Ir", "quadrupole_coupling_size_MHz": 113, "highest_NQR_line_MHz": 58.2}, "Ir3": {"Vzz_1e21_V_per_m2": -3.59, "asymmetry": 0.92, "Vzz_axis": "at 89° to its shortest bond (to Fe)", "isotope": "191Ir", "quadrupole_coupling_size_MHz": 70.7, "highest_NQR_line_MHz": 40.0}}}, "structure": {"cell": {"a": 11.195, "b": 3.813, "c": 6.036, "beta": 107.83}, "sites": [["Fe", "4i", 0.2206, 0, 0.3293], ["Ru", "4i", 0.3316, 0, 0.0056], ["Ir", "2a", 0, 0, 0], ["Ir", "4i", 0.1155, 0, 0.6705], ["Ir", "4i", 0.441, 0, 0.6671]], "relaxed_in": "r²SCAN", "starting_structure": "a calculated one from the Alexandria database"}, "ground_state": {"method": "r²SCAN", "program": "dft", "energy_above_hull_meV_per_atom": 85, "magnetic_order": "antiferromagnetic"}, "notes_on_the_results": {"notes": ["By Löwdin's projections in the DFT code, Ir1's d orbitals hold 7.90 electrons, and dxy + dx²−y² − (dxz + dyz)/2 − dz² is +0.07, with z along the axis of Vzz; Ir2's d orbitals hold 7.90 electrons, and dxy + dx²−y² − (dxz + dyz)/2 − dz² is 0.00, with z along the axis of Vzz; Ir3's d orbitals hold 7.93 electrons, and dxy + dx²−y² − (dxz + dyz)/2 − dz² is +0.03, with z along the axis of Vzz. These counts move charge from anions to cations, so they compare only between sites with like neighbours, and to about 0.03 electron. A positive imbalance makes Vzz more positive, but uneven p orbitals, which aren't counted, often outweigh it.", "The gradient at Ir1, Ir2 and Ir3 is less sure than the known error says.", "At Fe and Ru, a coarser mesh of k-points may change the gradient by up to a quarter, or by 0.04 × 10²¹ V/m² where it is small.", "Where the asymmetry is near 1, Vzz's sign and axis say little."]}, "run_times": {"this_property": ["r²SCAN single point with electric field gradients (9 atoms, 3,402 k-points, spin-polarised): 6.7 min on 16 vCPUs (Intel Xeon).", "r²SCAN single point with electric field gradients on a coarser k-mesh as a check (9 atoms, 1,617 k-points, spin-polarised): 3.5 min on 16 vCPUs (Intel Xeon).", "r²SCAN single point (9 atoms, 784 k-points, spin-polarised): 97 s on 16 vCPUs (AMD EPYC).", "Together these used 3.2 vCPU-hours."]}}